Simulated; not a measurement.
{"series": "Core levels after a step on several surfaces: first AlMe₂(OiPr) monomer binds at X–H and loses Me as CH₄; and in this step the grafted group loses Me as CH₄ to another X–H", "what_changes": "the surface", "about": "These values are gathered from the members' own records, and the series may have further members that aren't given here. A pair of members is compared in the methods that have both. The methods disagree on it if two put it in opposite orders, each by more than any stated margin, and it's otherwise too close to tell if one is within that margin. Signs are counted likewise. A percentage is null where the mean size is within the margin. Agreement between methods doesn't show that they're right.", "quantities": [{"quantity": "Al 2p3/2 binding energy from the clean face's vacuum level, in eV", "methods_and_checks": ["Plane-wave PAW DFT in VASP 6.6.1, as the difference of total energies with and without a core hole, corrected on a surface for the hole's periodic images. Each functional takes the same structure, which r²SCAN+rVV10 in our DFT code relaxed, mostly from a learned potential's proposal. Each element's binding energies are tied to one measured line, so the functionals' agreement on their size shows little, and it's their changes between members that test them. The runs have a frozen core, and on our test molecules r²SCAN's 2p shifts of Al, Si, P and S were on average 6 to 7% larger than all-electron PySCF's, by up to 0.6 eV, and some metals' were off by as large a share or more. A small shift whose initial- and final-state parts nearly cancel can be off by a larger one. A member with unlike atoms of an element gives the sort that its note names. Unless the quantity names an element, that atom can be of another element from one member to the next, as the one that binds comes first. Outside metals each face has its own zero, its vacuum level, so a change of binding energy between faces includes that of their potentials, and spectra wouldn't show it as it stands. Members can differ in their site and coverage, and their own records have the known errors."], "members": [{"member": "amorphous InGaZnO₄ with 6.9 OH per nm²", "note": "2p3/2 of Al in C3H7AlO, bonded to O, and to 3 O of the surface; its own record has a doubt; its sort is unchecked against measurements", "r²SCAN": 78.99, "HSE06": 78.98, "PBEsol": 78.79}, {"member": "amorphous SiO₂ with 4.1 OH per nm²", "note": "2p3/2 of Al in C3H7AlO, bonded to O, and to 3 O of the surface; its sort is unchecked against measurements", "r²SCAN": 80.48, "HSE06": 80.47, "PBEsol": 80.28}, {"member": "amorphous Ta₂O₅ with 4.7 OH per nm²", "note": "2p3/2 of Al in C3H7AlO, bonded to O, and to 3 O of the surface; its sort is unchecked against measurements", "r²SCAN": 79.39, "HSE06": 79.42, "PBEsol": 79.15}, {"member": "hydroxylated hexagonal La₂O₃(0001), with 10.0 OH per nm²", "note": "2p3/2 of Al in C3H7AlO, bonded to O, and to 3 O of the surface; its own record has a doubt; its sort is unchecked against measurements. Its energy was slow to settle, as La₂O₃'s is without a hole too.", "r²SCAN": 76.61, "HSE06": 76.54, "PBEsol": 76.46}, {"member": "hydroxylated monoclinic HfO₂(-111), with 2.3 terminal OH and 2.3 bridging OH per nm²", "note": "2p3/2 of Al in C3H7AlO, bonded to O, and to 3 O of the surface; its sort is unchecked against measurements", "r²SCAN": 78.68, "HSE06": 78.65, "PBEsol": 78.51}, {"member": "hydroxylated α-Al₂O₃(0001), with 15.3 bridging OH per nm²", "note": "2p3/2 of Al in C3H7AlO, bonded to O, and to 3 O of the surface; its sort is unchecked against measurements", "r²SCAN": 77.34, "HSE06": 77.29, "PBEsol": 77.2}], "agreement": {"margin": 0.1, "all methods": {"on_each_member's_sign": {"agree": 6, "disagree": 0}, "on_each_pair's_order": {"agree": 15, "disagree": 0}}, "HSE06 against r²SCAN": {"on_each_member's_sign": {"agree": 6, "disagree": 0}, "on_each_pair's_order": {"agree": 15, "disagree": 0}, "mean_difference": -0.0233, "mean_absolute_difference_as_percent_of_the_mean_size": 0.0, "mean_absolute_difference_in_changes_between_members_as_percent_of_their_mean_size": 2.5}, "PBEsol against r²SCAN": {"on_each_member's_sign": {"agree": 6, "disagree": 0}, "on_each_pair's_order": {"agree": 15, "disagree": 0}, "mean_difference": -0.183, "mean_absolute_difference_as_percent_of_the_mean_size": 0.2, "mean_absolute_difference_in_changes_between_members_as_percent_of_their_mean_size": 2.6}}}, {"quantity": "O 1s binding energy from the clean face's vacuum level, in eV", "methods_and_checks": ["Plane-wave PAW DFT in VASP 6.6.1, as the difference of total energies with and without a core hole, corrected on a surface for the hole's periodic images. Each functional takes the same structure, which r²SCAN+rVV10 in our DFT code relaxed, mostly from a learned potential's proposal. Each element's binding energies are tied to one measured line, so the functionals' agreement on their size shows little, and it's their changes between members that test them. The runs have a frozen core, and on our test molecules r²SCAN's 2p shifts of Al, Si, P and S were on average 6 to 7% larger than all-electron PySCF's, by up to 0.6 eV, and some metals' were off by as large a share or more. A small shift whose initial- and final-state parts nearly cancel can be off by a larger one. A member with unlike atoms of an element gives the sort that its note names. Unless the quantity names an element, that atom can be of another element from one member to the next, as the one that binds comes first. Outside metals each face has its own zero, its vacuum level, so a change of binding energy between faces includes that of their potentials, and spectra wouldn't show it as it stands. Members can differ in their site and coverage, and their own records have the known errors."], "members": [{"member": "amorphous InGaZnO₄ with 6.9 OH per nm²", "note": "1s of O in C3H7AlO, bonded to C and Al, and to Ga of the surface; its own record has a doubt; its sort is unchecked against measurements", "r²SCAN": 536.96, "HSE06": 536.98, "PBEsol": 537.03}, {"member": "amorphous SiO₂ with 4.1 OH per nm²", "note": "1s of O in C3H7AlO, bonded to C and Al; its sort is unchecked against measurements", "r²SCAN": 537.51, "HSE06": 537.48, "PBEsol": 537.61}, {"member": "amorphous Ta₂O₅ with 4.7 OH per nm²", "note": "1s of O in C3H7AlO, bonded to C and Al; its sort is unchecked against measurements", "r²SCAN": 536.1, "HSE06": 536.11, "PBEsol": 536.16}, {"member": "hydroxylated hexagonal La₂O₃(0001), with 10.0 OH per nm²", "note": "1s of O in C3H7AlO, bonded to C and Al; its own record has a doubt; its sort is unchecked against measurements. Its energy was slow to settle, as La₂O₃'s is without a hole too.", "r²SCAN": 534.98, "HSE06": 534.95, "PBEsol": 535.05}, {"member": "hydroxylated monoclinic HfO₂(-111), with 2.3 terminal OH and 2.3 bridging OH per nm²", "note": "1s of O in C3H7AlO, bonded to C and Al, and to Hf of the surface; its sort is unchecked against measurements", "r²SCAN": 536.67, "HSE06": 536.66, "PBEsol": 536.76}, {"member": "hydroxylated α-Al₂O₃(0001), with 15.3 bridging OH per nm²", "note": "1s of O in C3H7AlO, bonded to C and Al; its sort is unchecked against measurements", "r²SCAN": 534.79, "HSE06": 534.74, "PBEsol": 534.9}], "agreement": {"margin": 0.1, "all methods": {"on_each_member's_sign": {"agree": 6, "disagree": 0}, "on_each_pair's_order": {"agree": 15, "disagree": 0}}, "HSE06 against r²SCAN": {"on_each_member's_sign": {"agree": 6, "disagree": 0}, "on_each_pair's_order": {"agree": 15, "disagree": 0}, "mean_difference": -0.015, "mean_absolute_difference_as_percent_of_the_mean_size": 0.0, "mean_absolute_difference_in_changes_between_members_as_percent_of_their_mean_size": 2.4}, "PBEsol against r²SCAN": {"on_each_member's_sign": {"agree": 6, "disagree": 0}, "on_each_pair's_order": {"agree": 15, "disagree": 0}, "mean_difference": 0.0833, "mean_absolute_difference_as_percent_of_the_mean_size": 0.0, "mean_absolute_difference_in_changes_between_members_as_percent_of_their_mean_size": 1.8}}}, {"quantity": "C 1s binding energy from the clean face's vacuum level, in eV", "methods_and_checks": ["Plane-wave PAW DFT in VASP 6.6.1, as the difference of total energies with and without a core hole, corrected on a surface for the hole's periodic images. Each functional takes the same structure, which r²SCAN+rVV10 in our DFT code relaxed, mostly from a learned potential's proposal. Each element's binding energies are tied to one measured line, so the functionals' agreement on their size shows little, and it's their changes between members that test them. The runs have a frozen core, and on our test molecules r²SCAN's 2p shifts of Al, Si, P and S were on average 6 to 7% larger than all-electron PySCF's, by up to 0.6 eV, and some metals' were off by as large a share or more. A small shift whose initial- and final-state parts nearly cancel can be off by a larger one. A member with unlike atoms of an element gives the sort that its note names. Unless the quantity names an element, that atom can be of another element from one member to the next, as the one that binds comes first. Outside metals each face has its own zero, its vacuum level, so a change of binding energy between faces includes that of their potentials, and spectra wouldn't show it as it stands. Members can differ in their site and coverage, and their own records have the known errors."], "members": [{"member": "amorphous InGaZnO₄ with 6.9 OH per nm²", "note": "1s of C in C3H7AlO, bonded to H, O and 2 C; its own record has a doubt; its sort is unchecked against measurements", "r²SCAN": 291.43, "HSE06": 291.52, "PBEsol": 291.4}, {"member": "amorphous SiO₂ with 4.1 OH per nm²", "note": "1s of C in C3H7AlO, bonded to H, O and 2 C; its sort is unchecked against measurements", "r²SCAN": 292.49, "HSE06": 292.54, "PBEsol": 292.5}, {"member": "amorphous Ta₂O₅ with 4.7 OH per nm²", "note": "1s of C in C3H7AlO, bonded to H, O and 2 C; its sort is unchecked against measurements", "r²SCAN": 291.15, "HSE06": 291.23, "PBEsol": 291.13}, {"member": "hydroxylated hexagonal La₂O₃(0001), with 10.0 OH per nm²", "note": "1s of C in C3H7AlO, bonded to H, O and 2 C; its own record has a doubt; its sort is unchecked against measurements. Its energy was slow to settle, as La₂O₃'s is without a hole too.", "r²SCAN": 290.56, "HSE06": 290.61, "PBEsol": 290.54}, {"member": "hydroxylated monoclinic HfO₂(-111), with 2.3 terminal OH and 2.3 bridging OH per nm²", "note": "1s of C in C3H7AlO, bonded to H, O and 2 C; its sort is unchecked against measurements", "r²SCAN": 291.47, "HSE06": 291.55, "PBEsol": 291.47}, {"member": "hydroxylated α-Al₂O₃(0001), with 15.3 bridging OH per nm²", "note": "1s of C in C3H7AlO, bonded to H, O and 2 C; its sort is unchecked against measurements", "r²SCAN": 290.23, "HSE06": 290.26, "PBEsol": 290.26}], "agreement": {"margin": 0.1, "all methods": {"on_each_member's_sign": {"agree": 6, "disagree": 0}, "on_each_pair's_order": {"agree": 14, "disagree": 0, "too_close_to_tell": 1}}, "HSE06 against r²SCAN": {"on_each_member's_sign": {"agree": 6, "disagree": 0}, "on_each_pair's_order": {"agree": 14, "disagree": 0, "too_close_to_tell": 1}, "mean_difference": 0.0633, "mean_absolute_difference_as_percent_of_the_mean_size": 0.0, "mean_absolute_difference_in_changes_between_members_as_percent_of_their_mean_size": 2.9}, "PBEsol against r²SCAN": {"on_each_member's_sign": {"agree": 6, "disagree": 0}, "on_each_pair's_order": {"agree": 14, "disagree": 0, "too_close_to_tell": 1}, "mean_difference": -0.005, "mean_absolute_difference_as_percent_of_the_mean_size": 0.0, "mean_absolute_difference_in_changes_between_members_as_percent_of_their_mean_size": 2.9}}}, {"quantity": "shift from the substrate's own line, of a surface atom that the species has changed, in eV", "methods_and_checks": ["Plane-wave PAW DFT in VASP 6.6.1, as the difference of total energies with and without a core hole, corrected on a surface for the hole's periodic images. Each functional takes the same structure, which r²SCAN+rVV10 in our DFT code relaxed, mostly from a learned potential's proposal. Each element's binding energies are tied to one measured line, so the functionals' agreement on their size shows little, and it's their changes between members that test them. The runs have a frozen core, and on our test molecules r²SCAN's 2p shifts of Al, Si, P and S were on average 6 to 7% larger than all-electron PySCF's, by up to 0.6 eV, and some metals' were off by as large a share or more. A small shift whose initial- and final-state parts nearly cancel can be off by a larger one. A member with unlike atoms of an element gives the sort that its note names. Unless the quantity names an element, that atom can be of another element from one member to the next, as the one that binds comes first. Outside metals each face has its own zero, its vacuum level, so a change of binding energy between faces includes that of their potentials, and spectra wouldn't show it as it stands. Members can differ in their site and coverage, and their own records have the known errors."], "members": [{"member": "amorphous InGaZnO₄ with 6.9 OH per nm²", "note": "1s of surface O bonded to Zn and Ga, and to Al of the species; its own record has a doubt; its sort is unchecked against measurements", "r²SCAN": 0.79, "HSE06": 0.76, "PBEsol": 0.78}, {"member": "amorphous SiO₂ with 4.1 OH per nm²", "note": "1s of surface O bonded to Si, and to Al of the species; its sort is unchecked against measurements", "r²SCAN": -0.87, "HSE06": -0.83, "PBEsol": -0.78}, {"member": "amorphous Ta₂O₅ with 4.7 OH per nm²", "note": "1s of surface O bonded to 2 Ta, and to Al of the species; its sort is unchecked against measurements", "r²SCAN": 0.34, "HSE06": 0.32, "PBEsol": 0.28}, {"member": "hydroxylated hexagonal La₂O₃(0001), with 10.0 OH per nm²", "note": "1s of surface O bonded to 3 La, and to Al of the species; its own record has a doubt; its sort is unchecked against measurements. Its energy was slow to settle, as La₂O₃'s is without a hole too.", "r²SCAN": 0.63, "HSE06": 0.65, "PBEsol": 0.54}, {"member": "hydroxylated monoclinic HfO₂(-111), with 2.3 terminal OH and 2.3 bridging OH per nm²", "note": "1s of surface O bonded to Hf, and to Al of the species; its sort is unchecked against measurements", "r²SCAN": -0.63, "HSE06": -0.65, "PBEsol": -0.65}, {"member": "hydroxylated α-Al₂O₃(0001), with 15.3 bridging OH per nm²", "note": "1s of surface O bonded to 2 Al, and to Al of the species; its sort is unchecked against measurements", "r²SCAN": -0.24, "HSE06": -0.23, "PBEsol": -0.24}], "agreement": {"margin": 0.1, "all methods": {"on_each_member's_sign": {"agree": 6, "disagree": 0}, "on_each_pair's_order": {"agree": 15, "disagree": 0}}, "HSE06 against r²SCAN": {"on_each_member's_sign": {"agree": 6, "disagree": 0}, "on_each_pair's_order": {"agree": 15, "disagree": 0}, "mean_difference": 0.0, "mean_absolute_difference_as_percent_of_the_mean_size": 4.0, "mean_absolute_difference_in_changes_between_members_as_percent_of_their_mean_size": 3.9}, "PBEsol against r²SCAN": {"on_each_member's_sign": {"agree": 6, "disagree": 0}, "on_each_pair's_order": {"agree": 15, "disagree": 0}, "mean_difference": -0.015, "mean_absolute_difference_as_percent_of_the_mean_size": 7.7, "mean_absolute_difference_in_changes_between_members_as_percent_of_their_mean_size": 8.6}}}]}